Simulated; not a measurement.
{"formula": "C3H4N4O2", "space_group": "P2_1/c", "property": "relaxed structure and formation energy", "method": {"name": "r²SCAN+rVV10", "program": "dft", "known_error": "On molecular and organic crystals with hydrogen in our tests, none with a Hubbard U, it put 14 formation energies 0.1 eV per atom below their measured enthalpies, and made volumes 5% too small, on average. Its competing phases and elements may have used any of our builds. Put on one zero, their energies agreed within 0.13 meV per atom in nine of ten, but about one magnetic run in fifty ended in another state."}, "notes": ["The hull is built from a list of measured and predicted phases of these elements, in the same method. Most of those were relaxed by a learned potential and then loosely by DFT, which in a few left the potential's cell as it was.", "The formation energy leaves out zero-point energy, which matters with so much hydrogen, and in our tests those of compounds rich in N–H bonds lay 0.06 to 0.19 eV per atom below their measured enthalpies.", "The cohesive energy is relative to free atoms, and not to free molecules.", "An organic compound can lie far above the hull and still keep, since its bonds change only over high barriers.", "The groups are judged by their atoms' distances, and leave out bonds to metals.", "A label such as C1 counts that element's sites, in the structure's order.", "The formation energy is relative to graphite, H₂ molecules, O₂ molecules and N₂ molecules.", "Our list of phases has no other structure of this formula, so none was compared.", "In a crystal of molecules, the gap in r²SCAN+rVV10 was typically 35 to 45% narrower than by G₀W₀ in our tests."], "values": {"formation_energy_eV_per_atom": -0.289, "energy_above_hull_meV_per_atom": 247, "cohesive_energy_eV_per_atom": 4.7, "band_gap_eV": 4.88, "gap_is_direct": false, "least_direct_gap_eV": 4.89, "density_g_per_cm3": 1.74, "volume_Å3_per_atom": 9.42, "magnetic_order": "none", "covalent_groups_of_non_metals_per_formula_unit": {"C3H4N4O2": 1}, "dimensions_of_bonding": 0, "is_polar": false, "nearest_neighbours_Å": {"H–O": 1.01, "H–N": 1.04, "C–H": 1.09, "C–O": 1.21, "N–N": 1.29, "C–N": 1.33}, "neighbours": {"C1": "2 O at 1.21 and 1.32 Å (124° apart) and 1 C at 1.51 Å", "C2": "2 H at 1.09 Å (106° apart) and 2 C at 1.48 and 1.51 Å (C–C–C 114°)", "C3": "2 N at 1.33 and 1.34 Å (107° apart) and 1 C at 1.48 Å", "H1 and H2": "1 C at 1.09 Å", "H3": "1 O at 1.01 Å, facing 1 N at 1.71 Å (O–H···N 165°)", "H4": "1 N at 1.04 Å, facing 1 N at 1.86 Å (N–H···N 156°)", "O1": "1 C at 1.21 Å", "O2": "1 H at 1.01 Å and 1 C at 1.32 Å", "N1 and N2": "2 N at 1.29 to 1.35 Å (106 to 111° apart)", "N3": "1 H at 1.04 Å, 1 N at 1.33 Å and 1 C at 1.34 Å (N–N–C 109°)", "N4": "1 C at 1.33 Å and 1 N at 1.35 Å (C–N–N 106°)"}, "lowest_mixture_of_other_formulas": [{"formula": "NH4HCO3", "space_group": "Pccn", "share_of_atoms": 0.385, "formation_energy_eV_per_atom": -0.965, "structure_is_from": "the Materials Project"}, {"formula": "N2", "space_group": "P4_2/mnm", "share_of_atoms": 0.231, "formation_energy_eV_per_atom": -0.047, "structure_is_from": "the Materials Project"}, {"formula": "NH4CH2O2N", "space_group": "Ibam", "share_of_atoms": 0.211, "formation_energy_eV_per_atom": -0.731, "structure_is_from": "the Materials Project"}, {"formula": "C", "share_of_atoms": 0.173}], "energy_above_that_mixture_meV_per_atom": 247}, "measured": ["The calculation began from the structure of COD 4335268 (doi:10.1021/ic400919n).", "Measured: volume 9.93 Å³/atom (100 K, diffraction)."], "structure": {"cell": {"a": 7.06, "b": 7.139, "c": 9.953, "beta": 102.38}, "sites": [["C", "4e", 0.0447, 0.1156, 0.1968], ["C", "4e", 0.1654, 0.0925, 0.3403], ["C", "4e", 0.3552, 0.1886, 0.3647], ["H", "4e", 0.0844, 0.1445, 0.4147], ["H", "4e", 0.1871, 0.5575, 0.8605], ["H", "4e", 0.2119, 0.5805, 0.4067], ["H", "4e", 0.4168, 0.2437, 0.1641], ["O", "4e", 0.0989, 0.1929, 0.1031], ["O", "4e", 0.1305, 0.5432, 0.3145], ["N", "4e", 0.3801, 0.6801, 0.5362], ["N", "4e", 0.3826, 0.6717, 0.6659], ["N", "4e", 0.4528, 0.2461, 0.2709], ["N", "4e", 0.4603, 0.2341, 0.4874]], "relaxed_in": "r²SCAN+rVV10", "before_relaxation": {"source": "a measured one from the Crystallography Open Database", "space_group": "P2_1/c", "cell": {"a": 7.22, "b": 7.313, "c": 10.024, "beta": 102.73}, "sites": [["C", "4e", 0.0478, 0.1202, 0.1964], ["C", "4e", 0.169, 0.095, 0.3386], ["C", "4e", 0.3548, 0.1918, 0.3633], ["H", "4e", 0.0971, 0.1391, 0.4057], ["H", "4e", 0.1927, 0.5373, 0.8551], ["H", "4e", 0.196, 0.579, 0.3933], ["H", "4e", 0.4098, 0.2373, 0.181], ["O", "4e", 0.0985, 0.196, 0.1033], ["O", "4e", 0.1239, 0.5489, 0.3137], ["N", "4e", 0.3838, 0.6799, 0.5369], ["N", "4e", 0.3878, 0.67, 0.6665], ["N", "4e", 0.4489, 0.2498, 0.2701], ["N", "4e", 0.4583, 0.2346, 0.4861]]}}, "notes_on_the_results": {"notes": ["DFT reaches this structure both by itself and after a learned potential has taken the relaxation's first steps. No distortion of lower symmetry was looked for, except any that an order of spins or orbitals brings, so the crystal may be unstable against one.", "Its volume ends 5% smaller than in the measured structure from which it began. The calculation leaves out thermal and zero-point expansion.", "The strongest bonds, judged by their lengths, form separate C₃H₄O₂N₄ groups, and the shortest contact between those is H–N at 1.71 Å. Between atoms other than H it is O–N at 2.69 Å.", "The relaxed crystal is itself among the listed phases, and the Materials Project or the COD lists a sample in its space group.", "No moments survive from a start with parallel spins.", "The band gap is indirect, from the zone-boundary point k = (0.5, 0, 0) to Γ. The least direct gap lies at the zone-boundary point k = (0.5, 0, 0). Here k is in the reciprocal axes of the conventional cell."]}, "run_times": {"relaxation_and_ground_state": ["The learned potential PET-MAD, first guess at the structure, which DFT may not use (52 atoms): 33 s on 4 vCPUs (AMD EPYC).", "r²SCAN+rVV10 single point, 2 runs (52 atoms, 24 k-points, spin-polarised): 9 to 16 s each on 16 vCPUs (AMD EPYC).", "r²SCAN+rVV10 relaxation, 5 runs (52 atoms): from 10 s (24 k-points, 2 steps) to 44 s (24 k-points, 21 steps) on 16 vCPUs (AMD EPYC), summing to 1.8 min.", "r²SCAN+rVV10 single point with band energies, 2 runs (52 atoms, 24 k-points): 11 s (bands at 22 k-points) and 16 s (bands at 56 k-points) on 16 vCPUs (AMD EPYC).", "Together these used 45 vCPU-minutes."]}}